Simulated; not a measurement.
{"formula": "Cu2ScCrO4", "space_group": "P-3m1", "property": "Bader charges", "method": {"name": "r²SCAN+U (U = 1 eV on Cr), with Bader's analysis of the density", "program": "our DFT code", "known_error": "In our tests on over 100 crystals, our DFT code's and VASP's mean charges of an element differed by 0.01 e in the median, and by about 0.3 e at most, in perchlorates, where our DFT code's match a calculation with all the electrons."}, "notes": ["Sites are numbered by element in the order of the structure's list, and are given only where an element's atoms differ by 0.05 e or more.", "A Bader charge is not an oxidation state: in a salt it's usually smaller, and in an alloy it also counts how the atoms share the space.", "Our own script averages the atoms' charges, and gives any maximum of the density on a bond between two like atoms of a non-metal or metalloid to those atoms.", "The remaining notes are on the crystal's structure and ground state.", "r²SCAN binds monovalent Cu in oxides too weakly against divalent Cu and the metal, by about 0.1 eV for each Cu atom in our test against measurement. So it makes Cu₂O unstable against CuO and Cu, though the real one is stable.", "In our tests on oxides, the gap in r²SCAN with a U missed measured ones by 0.5 eV on average, and was about as often too wide as too narrow.", "r²SCAN+U can choose the wrong magnetic order, or give one to a crystal that really has none."], "caution": "The crystal's structure or ground state is in some doubt; see the notes after the results.", "values": {"mean_charges_e": {"Cu": 0.59, "Sc": 2.07, "Cr": 1.86, "O": -1.28}, "charges_of_unlike_sites_e": {"O1": -1.33, "O2": -1.22}, "mean_basin_volumes_Å3": {"Cu": 15.3, "Sc": 8.1, "Cr": 8.2, "O": 12.0}}, "structure": {"cell": {"a": 3.106, "c": 11.336}, "sites": [["Cu", "2d", "1/3", "2/3", 0.255], ["Sc", "1a", 0, 0, 0], ["Cr", "1b", 0, 0, 0.5], ["O", "2d", "1/3", "2/3", 0.0938], ["O", "2d", "1/3", "2/3", 0.4162]], "relaxed_in": "r²SCAN+U (U = 1 eV on Cr)", "starting_structure": "a calculated one from the Open Quantum Materials Database"}, "ground_state": {"method": "r²SCAN+U", "program": "our DFT code", "energy_above_hull_meV_per_atom": 32, "magnetic_order": "ferromagnetic", "kind_of_order_is_decided_in_this_method": false}, "notes_on_the_results": {"notes": ["The remaining notes are on the crystal's structure and ground state.", "The magnetic order is undecided, since the lowest states are too close to rank with confidence.", "The gap depends on the order: in r²SCAN+U and on the same k-points, another state, with opposed spins and no net moment, has a gap that is 0.06 eV wider."]}, "run_times": {"this_property": ["Our DFT code, r²SCAN+U single point with Bader charges (8 atoms, 576 k-points, spin-polarised): 32 s on 4 vCPUs (AMD EPYC)."]}}